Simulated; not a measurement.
{"formula": "KCrSeS", "space_group": "R3m", "property": "refractive index and optical absorption", "method": {"name": "r²SCAN by independent particles, moved to HSE06's gap, without excitons, local fields, phonons or spin–orbit coupling", "program": "dft", "known_error": "We have no test on magnets, and in our tests on 54 other crystals with direct gaps over 1.2 eV, it missed the refractive index measured below the gap by 3% on average."}, "notes": ["In a magnet one shift for all transitions is crude, and those within an ion's own shell, which colour many such crystals, are missing.", "HSE06 can open a false gap in a magnetic chalcogenide, pnictide or intermetallic compound of V, Cr, Fe, Co or Ni that is really a metal, or make a real gap far too wide: in one of our tests three times the measured one.", "The onsets share the error of HSE06's gap. In our tests on 44 magnetic insulators of 3d metals, HSE06 missed the measured gap, mostly an edge of absorption, by 0.7 eV on average, and was usually too wide.", "Coordinates of k are in the reciprocal axes of the conventional cell.", "The remaining notes are on the crystal's structure and ground state.", "r²SCAN can choose the wrong magnetic order, or give one to a crystal that really has none."], "caution": "The crystal's structure or ground state is in some doubt; see the notes after the results.", "structure": {"cell": {"a": 3.74, "c": 21.73}, "sites": [["K", "3a", 0, 0, 0], ["Cr", "3a", 0, 0, 0.4922], ["Se", "3a", 0, 0, 0.222], ["S", "3a", 0, 0, 0.769]], "relaxed_in": "r²SCAN", "starting_structure": "a calculated one from the Open Quantum Materials Database"}, "values": {"refractive_index_at_long_wavelengths": 2.55, "electronic_permittivity": 6.51, "refractive_index_at_589_nm": 2.88, "refractive_index_at_589_nm_by_polarisation": {"across c": 3.01, "along c": 2.58}, "birefringence_at_long_wavelengths": 0.274, "birefringence_at_589_nm": 0.437, "abbe_number": null, "onset_of_direct_absorption_at_1_per_μm_eV": 2.5, "onset_above_band_gap_eV": 0.53, "onset_of_direct_absorption_at_10_per_μm_eV": 2.68, "direct_absorption_at_589_nm_per_μm": 0, "efficiency_of_an_ideal_solar_cell_0.5_μm_thick_by_direct_absorption_percent": 9.3}, "ground_state": {"method": "r²SCAN", "program": "dft", "energy_above_hull_meV_per_atom": 7, "magnetic_order": "ferromagnetic", "kind_of_order_is_decided_in_this_method": false}, "notes_on_the_results": {"notes": ["Every transition is moved up by 0.74 eV, which makes the least direct gap 2.50 eV, as in HSE06. The band gap in HSE06 is 1.98 eV, and without phonons nothing is absorbed between the two.", "The transition across r²SCAN's least direct gap, at a point near k = (0.2, 0.03, 0.83), is weak: its Kane energy 2|p|²/m is 0.53 eV, as a mean over polarisations (0.56 across c and 0.47 along c). The first transition at that point whose mean Kane energy is 1 eV or more lies 0.46 eV higher.", "Up to 10 eV, the mean ε₂, smoothed by 0.1 eV, has peaks of 8.0 at 3.3 eV, 8.3 at 5.0 eV and 4.6 at 7.6 eV.", "The mean index rises by 0.5901 from 656 to 486 nm, for an Abbe number of 3.2, which doesn't count, since the crystal absorbs at or near those wavelengths.", "Sunlight (AM1.5G) offers 15.1 mA/cm² above the band gap of 1.98 eV, of which a film 500 nm thick on a mirror, with no reflection at its front, absorbs 6.1 by direct transitions. With only the radiative loss of a perfect absorber with that gap, a film's efficiency would be 9.3%. With so indirect a gap a real film also absorbs with a phonon's help, as silicon does, and could be far more efficient.", "The remaining notes are on the crystal's structure and ground state.", "The magnetic order is undecided, since the lowest states are too close to rank with confidence.", "The gap depends on the order: in r²SCAN and on the same k-points, another state, with opposed spins and no net moment, has a gap that is 0.10 eV wider.", "Without a U, the gap in r²SCAN of a compound with moments on an open d shell can be several times too narrow."]}, "run_times": {"this_property": ["HSE06 single point with band energies (4 atoms, 100 k-points, bands at 4 k-points, spin-polarised): 26 s on 16 vCPUs (Intel Xeon).", "PBEsol+U single point (4 atoms, 32 k-points, spin-polarised): 6 s on 4 vCPUs (Intel Xeon).", "HSE06 single point (4 atoms, 100 k-points, spin-polarised): 25 s on 16 vCPUs (Intel Xeon).", "r²SCAN single point with independent-particle optics (4 atoms, 400 k-points, 47 bands, k·p interpolation between the k-points, spin-polarised): 31 s on 4 vCPUs (Intel Xeon).", "r²SCAN single point with independent-particle optics (4 atoms, 400 k-points, 1 k-point for the optics, 13 empty bands, spin-polarised): 27 s on 4 vCPUs (Intel Xeon).", "Together these used 18 vCPU-minutes."]}}